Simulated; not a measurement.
{"formula": "ScCr6Si6", "space_group": "P6/mmm", "property": "orbital make-up of the electronic states", "method": {"name": "r²SCAN, with Löwdin's projections of the states", "program": "our DFT code", "known_error": "In our tests on 61 crystals, our DFT code and VASP agreed within 0.05 eV on a centre and 1 point on a share nine times in ten, but another choice of orbitals often changes a share by 10 to 60% of itself, and typically moves a centre by 0.1 eV, or by 0.3 for an early metal's d and 0.7 for a metal's p."}, "notes": ["Our DFT code projects the states on free atoms' orbitals, made orthogonal by Löwdin's method, and our own script averages over energy, so counts and shares are approximate.", "A shell's centre is the mean energy of the middle 80% of its filled states, over all its element's atoms, and its marks are the means around their 10% and 90% points. Its count includes its share of the bonds, so a formally empty shell has one too.", "Energies are from the Fermi level, and states are counted down to −17 eV. A shell may have gaps between its marks, so its centre is a mean and needn't be a level. Weight in a distant band can pull a mark far out, and the centre too.", "Densities of states are of both spins, and are converged to about 5%, except beside narrow peaks and in dips. Those at the Fermi level are averaged over about 0.1 eV, so beside a steep edge they take in its tail.", "The rest of the states lies in shells that aren't named, such as most elements' outer s, or in no orbital, as between the atoms. Most metals' empty p shells aren't projected on, so their neighbours' counts and shares take in part of that weight.", "The d shell of Sc is wide enough to take in part of the neighbours' states, so its weight in the filled states and at the Fermi level can be too high.", "The remaining notes are on the crystal's structure and ground state.", "r²SCAN puts the magnetic metals Cr, Fe and Co too low in energy beside many of their compounds, so one that has been made can seem unstable, most of all where that element is among its competing phases."], "structure": {"cell": {"a": 4.897, "c": 8.028}, "sites": [["Sc", "1a", 0, 0, 0], ["Cr", "6i", 0.5, 0, 0.2487], ["Si", "2c", "1/3", "2/3", 0], ["Si", "2d", "1/3", "2/3", 0.5], ["Si", "2e", 0, 0, 0.3492]], "relaxed_in": "r²SCAN", "starting_structure": "a guess, made by putting other elements into another crystal's structure, and relaxing or resizing it with learned potentials"}, "values": {"filled_shells": {"Sc 3d": {"electrons_per_atom": 2.0, "centre_eV": -2.58, "lower_mark_eV": -7.1, "upper_mark_eV": -0.9}, "Cr 3d": {"electrons_per_atom": 5.3, "centre_eV": -2.36, "lower_mark_eV": -5.3, "upper_mark_eV": -0.6}, "Si 3p": {"electrons_per_atom": 2.8, "centre_eV": -4.01, "lower_mark_eV": -8.1, "upper_mark_eV": -1.7}}, "states_at_the_fermi_level_per_eV_per_atom": 0.54, "mean_states_per_eV_per_atom_in_ranges_from_the_fermi_level": {"−1.5 to 0 eV": 0.58, "−0.3 to 0 eV": 0.56, "0 to 0.3 eV": 0.61, "0 to 1.5 eV": 0.95}, "shares_at_the_fermi_level_percent": {"Cr 3d": 78, "Si 3p": 9, "Sc 3d": 6, "the rest": 7}, "states_at_the_fermi_level_per_eV_per_atom_of_its_element": {"Sc 3d": 0.43, "Cr 3d": 0.91, "Si 3p": 0.1}}, "ground_state": {"method": "r²SCAN", "program": "our DFT code", "energy_above_hull_meV_per_atom": 74, "magnetic_order": "none"}, "notes_on_the_results": {"notes": ["Within 1.5 eV of the Fermi level the density of states, per eV and atom and averaged over about 0.1 eV, is highest (1.88) at +1.05 eV. It stays above half of that from +0.73 to +1.28 eV. Within 1.5 eV of the Fermi level it is lowest (0.27) at −0.85 eV."]}, "run_times": {"this_property": ["Our DFT code, r²SCAN single point with density of states (13 atoms, 405 k-points, 2,048-point k-mesh for the density of states): 17 s on 16 vCPUs (AMD EPYC)."]}}